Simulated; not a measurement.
{"formula": "CsSbP2S7", "space_group": "C2", "property": "effective masses", "method": {"name": "r²SCAN+rVV10 without spin–orbit coupling or phonons, as the bare bands' conductivity masses, averaged over each edge's carriers at 300 K", "program": "The DFT code and BoltzTraP2 26.3.1", "known_error": "We have no test on bands as narrow as its holes', whose masses depend strongly on the functional, and whose real carriers often hop as small polarons, while in our tests the electrons' masses of 12 semiconductors were 8% off HSE06's."}, "notes": ["A carrier's mass is the harmonic mean over directions.", "The distance to the next band is the least at one k-point, among the states within 0.1 eV of the edge.", "Spin–orbit coupling on its heavy atoms can change the masses markedly.", "Coordinates of k are in the reciprocal axes of the conventional cell.", "The remaining notes are on the crystal's structure and ground state.", "The gap in r²SCAN+rVV10 is typically 20 to 30% too narrow, by our tests."], "structure": {"cell": {"a": 8.997, "b": 10.093, "c": 6.519, "beta": 98.73}, "sites": [["Cs", "2a", 0, 0, 0], ["Sb", "2b", 0, 0.6209, 0.5], ["P", "4c", 0.1892, 0.2705, 0.5975], ["S", "2b", 0, 0.1431, 0.5], ["S", "4c", 0.1262, 0.4247, 0.7607], ["S", "4c", 0.1766, 0.6532, 0.199], ["S", "4c", 0.2138, 0.8076, 0.6558]], "relaxed_in": "r²SCAN+rVV10", "starting_structure": "a calculated one from the Open Quantum Materials Database"}, "values": {"electron_mass_mₑ": 1.7, "electron_masses_by_direction_mₑ": {"at 4° from [101]": 1.0, "at 14° from [10−1]": 1.6, "along b": 5.4}, "electron_density_of_states_mass_mₑ": 3.0, "effective_density_of_conduction_states_at_300_K_per_cm3": 1.3e+20, "conduction_bottom_at": "zone-boundary point k = (0.5, 0.5, −0.5)", "distance_to_the_next_conduction_band_eV": 0.14, "hole_mass_mₑ": 3.2, "hole_masses_by_direction_mₑ": {"along a": 2.3, "along b": 3.3, "normal to the ab plane": 5.3}, "hole_density_of_states_mass_mₑ": 6.8, "effective_density_of_valence_states_at_300_K_per_cm3": 4.5e+20, "valence_top_at": "near k = (0.74, 0, 0.16)", "distance_to_the_next_valence_band_eV": 0.62}, "ground_state": {"method": "r²SCAN+rVV10", "program": "dft", "energy_above_hull_meV_per_atom": 4, "magnetic_order": "none"}, "run_times": {"this_property": ["r²SCAN+rVV10 single point with band energies, 5 runs (11 atoms, 36 k-points): from 6 s (bands at 60 k-points) to 35 s (bands at 320 k-points) on 16 vCPUs, summing to 1.7 min.", "BoltzTraP2, band interpolation and Boltzmann transport (11 atoms, 3 bands, 569 irreducible k-points): 6 s on 4 vCPUs (AMD EPYC).", "Together these used 27 vCPU-minutes."]}}